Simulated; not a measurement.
{"formula": "Ce3Al", "space_group": "P6_3/mmc", "property": "relaxed structure and ground state", "method": {"name": "AM05", "program": "VASP 6.6.1", "in_general": "The crystal is relaxed with density functional theory in VASP, a plane-wave PAW code, using AM05, a GGA functional, with spin. DFT starts from a learned potential's guess (PET-MAD or PET-OMat) where that lies near the starting structure, and from the starting structure too where the guess goes far. A few collinear magnetic orders are tried wherever a moment survives, and the relaxation keeps the starting symmetry unless such an order lowers it. All this is at 0 K, for perfectly ordered crystals, without zero-point energy, spin–orbit coupling, a Hubbard U or long-range dispersion forces. VASP gives the energies, forces and stresses, and our own optimiser moves the atoms and the cell, with the stress corrected for the finite cutoff."}, "notes": ["Ce's 4f electrons are in the valence. Functionals often place such levels poorly, and we haven't tested AM05 on them."], "structure": {"cell": {"a": 6.559, "c": 5.272}, "sites": [["Ce", "6h", 0.8104, 0.6208, 0.25], ["Al", "2c", "1/3", "2/3", 0.25]], "relaxed_in": "AM05", "starting_structure": "a measured one from the Crystallography Open Database", "before_relaxation": {"space_group": "P6_3/mmc", "cell": {"a": 7.043, "c": 5.451}, "sites": [["Ce", "6h", 0.8238, 0.6476, 0.25], ["Al", "2c", "1/3", "2/3", 0.25]]}}, "values": {"volume_Å3_per_atom": 24.55, "density_g_per_cm3": 7.56, "formation_energy_eV_per_atom": -0.127, "band_gap_eV": 0.0, "magnetic_order": "none"}, "measured": ["Measured at an unlisted temperature: a = 7.043 Å and c = 5.451 Å (Havinga, Journal of the Less-Common Metals 41, 241, 1975; COD 1540060). The relaxed volume is 16.1% smaller. In the measured cell, the relaxed fractional coordinates put every atom within 0.17 Å of its measured place. One Ce atom's nearest neighbours in the measured crystal include Ce at 3.32 Å, and in the relaxed one those two lie 2.83 Å apart."], "notes_on_the_results": {"notes": ["Relaxed Ce₃Al: space group P6_3/mmc, 8 atoms in the primitive cell, 24.55 Å³ per atom, 7.56 g/cm³", "Neighbours: Ce has 8 Ce (2 at 2.83, 4 at 3.40 and 2 at 3.73 Å) and 4 Al (2 at 3.10 and 2 at 3.29 Å) [anticuboctahedron]. Al has 12 Ce (6 at 3.10 and 6 at 3.29 Å) [anticuboctahedron].", "DFT ends in this structure both from the starting structure and from a learned potential's guess.", "Formation energy: −0.127 eV per atom, from fcc Ce (space group Fm-3m) and fcc Al (space group Fm-3m).", "Magnetism: no moments. No lower state came from starting with parallel spins. The first, coarse run had moments, which died in the relaxation.", "Band gap (AM05): none, so it is a metal. The density of states at the Fermi level, averaged over about 0.1 eV, is 2.96 per eV per atom."]}, "run_times": {"this_calculation": ["VASP, AM05 single point, 5 runs (8 atoms): from 36 s (150 k-points, light settings) to 89 s (150 k-points, spin-polarised, light settings) on 16 vCPUs (AMD EPYC), summing to 4.9 min.", "The learned potential PET-OMat, finite-difference Hessian to precondition DFT's relaxation, 6 runs (8 atoms): 8 to 11 s each on 4 vCPUs (AMD EPYC), summing to 56 s.", "VASP, AM05 relaxation, 6 runs (8 atoms): from 4.0 min (288 k-points, 4 steps) to 7.6 min (150 k-points, spin-polarised, 5 steps) on 16 vCPUs, summing to 33 min.", "VASP, AM05 single point with band energies (8 atoms, 288 k-points, bands at 68 k-points): 2.7 min on 16 vCPUs (AMD EPYC).", "Together these used 11 vCPU-hours."]}}